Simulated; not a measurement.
{"formula": "CaBi2SnO8", "space_group": "Cmmm", "property": "refractive index and optical absorption", "method": {"name": "r²SCAN by independent particles, moved to HSE06's gap, without excitons, local fields, phonons or spin–orbit coupling", "program": "dft"}, "notes": ["Optical spectrum by independent particles, in the DFT code with r²SCAN, without excitons, local fields, phonons or spin–orbit coupling. Every transition is moved up by 0.92 eV, which makes the least direct gap 1.00 eV, as in HSE06. That is also its band gap.", "The remaining notes are on the crystal's structure and ground state.", "The ground state's two gaps alone don't show whether spin–orbit coupling has inverted the bands.", "The gap of an oxide of Zn, Cd, In or tetravalent Sn in r²SCAN is often half the real one."], "caution": "Some of these results are doubtful; see the notes after them.", "structure": {"cell": {"a": 6.79, "b": 7.122, "c": 6.729}, "sites": [["Ca", "2a", 0, 0, 0], ["Bi", "4l", 0, 0.5, 0.2515], ["Sn", "2d", 0, 0, 0.5], ["O", "4i", 0, 0.3181, 0], ["O", "4j", 0, 0.3016, 0.5], ["O", "8o", 0.1976, 0, 0.2716]], "relaxed_in": "r²SCAN", "starting_structure": "a calculated one from the Alexandria database"}, "values": {"refractive_index_at_589_nm": null, "onset_of_direct_absorption_at_1_per_μm_eV": null}, "ground_state": {"method": "r²SCAN", "program": "dft", "energy_above_hull_meV_per_atom": 71, "magnetic_order": "none"}, "notes_on_the_results": {"notes": ["The unshifted direct gap is under 0.15 eV. The dipoles grow as one over that gap, and a shift doesn't shrink them, so the absorption near the edge can be far too high. So none of the figures in these notes is given as a value.", "The transition across r²SCAN's least direct gap, at Γ, is forbidden or nearly so: its Kane energy 2|p|²/m is under 0.01 eV. The first one at that point whose mean Kane energy is 1 eV or more lies 1.07 eV higher.", "Averaged over polarisations, absorption reaches 1 per μm (10⁴ cm⁻¹) at 1.57 eV, which is 0.57 eV above the band gap of 1.00 eV, and 10 per μm at 2.72 eV. At 589 nm (2.10 eV) it is 5.7 per μm. Direct absorption that is under 1 per μm, but can still matter in a thick piece, begins at the least direct gap of 1.00 eV.", "Some polarisation reaches 1 per μm at 1.53 eV, and at 2.06 eV all of them do, a spread of 0.53 eV. By axis, it is first reached at 1.66 eV along a, 1.53 eV along b and 2.06 eV along c.", "Up to 8 eV, the mean ε₂, smoothed by 0.1 eV, has peaks of 3.3 at 4.3 eV, 3.9 at 6.6 eV and 4.1 at 7.4 eV.", "With the ions held, the mean permittivity is 5.07 in the static limit, for a long-wave index of 2.25 and a birefringence of 0.163. At 589 nm the mean refractive index is 2.46 (2.59 along a, 2.23 along b and 2.56 along c), with a birefringence of 0.360. That photon's energy lies above the direct gap, so the index there is the real part of a complex one, and can change fast with the wavelength. The mean index doesn't rise from 656 nm to 486, where it is 2.44 and 2.36, so it has no Abbe number.", "Sunlight (AM1.5G) offers 48.4 mA/cm² above the band gap of 1.00 eV, of which a film 500 nm thick on a mirror, with no reflection at its front, absorbs 27.7. With only the radiative loss of a perfect absorber with that gap, the film's efficiency would be 17.7%.", "The shift exceeds the gap that it corrects, so the strength of the absorption near the edge is uncertain. With Bi, spin–orbit coupling could lower the edge by anything from almost nothing to about 1.2 eV, and no value from this spectrum is corrected for that. If p, d or f levels of Bi form a band edge, spin–orbit coupling mixes them, which can brighten a weak or forbidden transition, though not one that parity forbids, and can shrink the spread between polarisations."], "on_the_method": {"known_error": "Our tests don't cover a spectrum that fails its checks."}}, "run_times": {"this_property": ["HSE06 single point with band energies, 2 runs (12 atoms, 108 k-points): 20 s (bands at 3 k-points) and 24 s (bands at 4 k-points) on 16 vCPUs (AMD EPYC).", "r²SCAN single point with independent-particle optics (12 atoms, 392 k-points, 196-point k-mesh for the optics, 92 bands, k·p interpolation between the k-points): 58 s on 4 vCPUs (AMD EPYC).", "r²SCAN single point with independent-particle optics (12 atoms, 392 k-points, 1 k-point for the optics, 20 empty bands): 27 s on 4 vCPUs (AMD EPYC).", "Together these used 17 vCPU-minutes."]}}